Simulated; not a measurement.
{"property": "migration barrier, by several methods", "host": "WSe2", "host_structure": "bulk 2H", "defect": "interstitial Na", "charge": 1, "unpaired_electrons": 0, "definition": "The highest point of the lowest path that was found on which the guest can travel without end in at least one direction, counted from the defect's lowest form (a form is a relaxed local minimum), at a fixed charge and spin. As for diffusion in equilibrium, the path needn't pass through that form, though a guest that starts there has to get out of it first. The guest may take a host atom's site while that atom stays beside it (within 3.3 Å for the lowest form, unless the path has a lower one, and about 4.7 Å on the way, or 0.3 Å more in the larger cell). It leaves out the energy to form the defect, and any trapping at others. That path is r²SCAN's, for travel within the (0 0 1) plane. Only this charge was tried. It needn't be the stable one at a given Fermi level.", "in_every_method": "The structures are r²SCAN's, in fixed supercells on the host's measured lattice (Schutte et al., 1987, doi:10.1016/0022-4596(87)90057-0), and the other methods' values are at those. A method shares the doubts of those that it builds on. There is no zero-point, thermal or spin–orbit term, and the two functionals have no added dispersion term. The values are for supercells with no spin polarisation, and a state with opposite moments on two parts of the defect can be lower. A charged cell has a uniform background, and no correction, which would nearly cancel in a barrier.", "check_against_measurements": "Only the two functionals were set against measurements of anything like this defect. The search can miss a lower form or path, which no later method would mend, and a measured barrier can include trapping or be along a harder direction.", "methods": [{"method": "r²SCAN", "program": "dft", "how": "Plane-wave PAW DFT, on the host's measured lattice (Schutte et al., 1987, doi:10.1016/0022-4596(87)90057-0), with the supercell fixed and all atoms free, but for one far atom in each layer, whose two coordinates along the layer were fixed to keep the layers in register. Forms were relaxed from many starts and joined by climbing-image elastic bands, in r²SCAN at 420 eV, in 72 sites with one mean-value k-point. The search then went on from its low forms and hops in 192 sites with one mean-value k-point. In all it took 48 relaxations and 11 bands in r²SCAN. r²SCAN's barrier is from single points on the deciding structures, at 520 eV with 2×2×2 k-points. Those runs were made earlier, and aren't among the times below.", "known_error": "It missed 10 loosely measured barriers of interstitials, most in nitrides, by 0.43 eV on average (at worst 1.15 too low).", "doubts": ["Some of these results are doubtful; see the notes after them."], "barrier_eV": 1.2, "notes_on_the_results": {"doubts": ["r²SCAN's barrier changed by -0.11 eV from the smaller supercell to the larger, so it may not be converged in the cell's size. The larger has twice as many layers but is only 15% wider, so the guest is hardly more dilute along them."]}}, {"method": "HSE06", "program": "dft", "how": "r²SCAN's value, plus the change from r²SCAN to HSE06 in self-consistent single points, in 72 sites at 520 eV with one mean-value k-point.", "known_error": "With its own structures it did about as well as r²SCAN on those.", "barrier_eV": 1.1}, {"method": "RPA+ on r²SCAN's orbitals", "program": "dft", "how": "r²SCAN's value, plus the change from r²SCAN to exact exchange with random-phase correlation and a local short-range correction, evaluated once on r²SCAN's orbitals. That is for the whole cell of 72 sites at 500 eV, without the cores' correlation, at the one k-point (½, ½, 0).", "known_error": "It wasn't checked on this sort of defect, and was no nearer than r²SCAN to other guests' measured barriers. Another k-point moved its change by up to 0.24 eV in a test with a small gap, and by 0.03 or less in four others.", "barrier_eV": 1.19, "each_run_with_its_scf": ["61.6 minutes on 32 vCPUs, with 39 GiB", "68.3 minutes on 32 vCPUs, with 39 GiB"]}, {"method": "RPA+ on HSE06's orbitals", "program": "dft", "how": "HSE06's value, plus the change from HSE06 to exact exchange with random-phase correlation and a local short-range correction, evaluated once on HSE06's orbitals. That is for the whole cell of 72 sites at 500 eV, without the cores' correlation, at the one k-point (½, ½, 0).", "known_error": "It wasn't checked on this sort of defect, and was no nearer than r²SCAN to other guests' measured barriers. Other k-points moved its change by up to 0.05 eV in five hops in Si and Ge.", "barrier_eV": 1.18, "each_run_with_its_scf": ["80.9 minutes on 60 vCPUs, with 51 GiB", "102.8 minutes on 60 vCPUs, with 51 GiB"]}, {"method": "CCSD(T) embedded in RPA+", "program": "dft", "how": "The value in RPA+ on HSE06's orbitals, plus the change when coupled cluster with singles, doubles and perturbative triples replaces it for a region around the defect, in the same cell and at the same k-point. It keeps about 8 to 11 virtual natural orbitals for each occupied one, with an MP2 correction for more. The rest of the crystal stays in RPA+.", "known_error": "It wasn't checked on this sort of defect, and was no nearer than r²SCAN to other guests' measured barriers. A larger region or more virtual orbitals moved it by up to 0.03 eV in five simple closed-shell hops.", "why_null": "It wasn't run, since a region of whole shells, with all the nearest neighbours of the atoms that change, would have over about 48 occupied orbitals, the limit that was set for these machines' memory.", "barrier_eV": null}], "structures": {"about": "r²SCAN's places in the smaller cell, in Å, of the atoms near the change, at the minimum and then at the saddle, where like atoms are paired by nearness. The saddle needn't lie beside the minimum, so the arrows needn't show a single hop, and an atom's periodic image may be nearer to the guest than the place that is shown.", "unit_cell_ang": [[3.282, 0.0, 0.0], [-1.641, 2.842, 0.0], [0.0, 0.0, 12.96]], "supercell_ang": [[0.0, 11.369, 0.0], [-9.846, 5.685, 0.0], [0.0, 0.0, 12.96]], "atoms": ["Na 0.00 0.00 0.00 → 0.03 1.80 -0.26", "Se 0.00 1.96 1.69 → -0.01 1.91 2.06", "Se 1.70 0.98 -1.69 → 1.75 0.89 -1.75", "Se -1.70 0.98 -1.69 → -1.74 0.89 -1.74", "Se 0.00 3.79 -1.62 → 0.00 3.87 -1.71", "Se 0.00 -1.96 -1.69 → 0.00 -1.89 -1.64", "Se 1.70 -0.98 1.69 → 1.63 -0.92 1.70", "Se -1.70 -0.99 1.69 → -1.64 -0.91 1.70", "W 0.00 1.91 -3.31 → 0.00 1.89 -3.34"]}, "run_times": ["r²SCAN single point, in the DFT code, 2 runs (73 atoms): 14 to 15 s each on 16 vCPUs (AMD EPYC).", "HSE06 single point, in the DFT code, 2 runs (73 atoms): 107 to 108 s each on 16 vCPUs (AMD EPYC).", "RPA+ single point on r²SCAN's orbitals, in the DFT code, 2 runs (73 atoms): 3,696 to 4,102 s each on 32 vCPUs (AMD EPYC).", "RPA+ single point on HSE06's orbitals, in the DFT code, 2 runs (73 atoms): 4,855 to 6,169 s each on 60 vCPUs (Intel Xeon)."]}